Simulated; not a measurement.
{"material": "amorphous Zn₅₇Mg₁₇Ga₁₆In₁₀ oxide", "family": "amorphous oxide semiconductors", "design": {"base": "Zn", "second": "Mg", "second_percent": 17, "third": "Ga", "third_percent": 16, "fourth": "In", "fourth_percent": 10}, "nominal_atomic_percent": {"Ga": 7.51, "In": 4.69, "Mg": 7.98, "O": 53.05, "Zn": 26.76}, "method": "One cell of this glass, which learned potentials quenched from the melt and DFT then relaxed. One cell's values scatter about the glass's. Springs kept the hot anions from pairing. So fast a quench leaves more disorder than a real glass has, and the composition may really crystallise or unmix. VASP then calculated the cells in r²SCAN+rVV10 at one k-point, without spin. A cell counts as relaxed if no force is over 0.15 eV/Å. A learned potential proposes how the ions follow a strain or a field, and directions in which it slides are pinned. That can leave one cell's modulus a fifth too high. The moduli are Voigt's averages, an upper bound. Neighbours are counted within 1.32 times the cation's usual distance to its three nearest anions, and their means are over the cations. The mean bond length averages each kind of bond's median. The formation energy is from the elements' crystals and molecules, whose runs had their own cutoff and k-meshes, with no correction. The electrons' responses are plain r²SCAN's. ε∞ is from our DFT code, by perturbation theory on a 3×3×3 mesh, with the cells as VASP had relaxed them. The ions' part of κ is VASP's, with Born charges from a finite field at one k-point. The spectrum is VASP's, of independent electrons on a 3×3×3 mesh, with the empty bands raised by HSE06's shift. Tauc's line is fitted where α is 30,000 to 200,000 per cm, and no gap is given where it ends well below the cells' lowest transitions. The index is at 633 nm, from our DFT code's ε∞, with that spectrum's dispersion.", "check_against_measurements": {"summary": "Against measurements on dense films and bulk glasses of oxides and oxynitrides, this method's mean error, and its root-mean-square error in a change, were: density 1% low and 5% (45 cases); Young's modulus 18% low and 21% (29 cases); index 1% high and 3% (34 cases); dielectric constant κ 3% low and 37% (76 cases); Tauc gap 13% low and 23% (31 cases, and 1 with no value). Over amorphous materials of all sorts, they were 1% high and 2% for 50 bond lengths, and 1% high and 13% for 53 coordination numbers. No formation energy or thermal conductivity was compared. Those cases had ε∞ from VASP's finite field at one k-point, so the index and κ with our DFT code's ε∞ haven't been compared with measurements.", "properties": {"density": {"bar": "met", "least_change_taken_as_resolved": "12%"}, "Young's modulus": {"bar": "missed, with an error in a change of 21% (23% among films), against a bar of 11% and 64% for predicting no change", "least_change_taken_as_resolved": "26%"}, "refractive index": {"bar": "missed, with an error in a change of 4.1% among films, against a bar of 3.5% and 19% for predicting no change", "least_change_taken_as_resolved": "7%"}, "dielectric constant κ": {"bar": "missed, with an error in a change of 37% (45% among films), against a bar of 15% and 90% for predicting no change", "least_change_taken_as_resolved": "57%"}, "mean bond length": {"bar": "missed, with an error in a change of 2.7% among films, against a bar of 2% and 22% for predicting no change", "least_change_taken_as_resolved": "4%"}, "mean coordination number": {"bar": "missed, with an error in a change of 13% (15% among films), against a bar of 10% and 69% for predicting no change", "least_change_taken_as_resolved": "17%"}}}, "atoms_in_the_cell": {"Ga": 7, "In": 5, "Mg": 8, "O": 53, "Zn": 27}, "density_g_per_cm3": 5.317, "youngs_modulus_gpa": 97.729, "mean_coordination": 4.511, "mean_bond_length_angstrom": 2.005, "formation_energy_ev_per_atom": -1.857, "static_dielectric_constant": 13.064, "refractive_index": 2.037, "bulk_modulus_gpa": 98.141, "shear_modulus_gpa": 36.629, "electronic_dielectric_constant": 3.953, "hse06_gap_between_levels_at_gamma_ev": 2.68, "failures": [], "structure_from_the_learned_potential": {"cubic_cell_side_angstrom": 10.681, "positions_angstrom": {"Ga": [[6.564, 10.625, 9.872], [9.361, 2.978, 10.577], [7.133, 8.918, 7.388], [6.223, 7.113, 2.52], [6.422, 3.138, 10.147], [10.558, 9.845, 2.71], [2.037, 2.777, 10.131]], "In": [[1.182, 8.94, 5.775], [0.566, 6.719, 3.527], [5.376, 9.151, 4.895], [8.9, 6.678, 6.423], [7.764, 3.535, 7.343]], "Mg": [[3.855, 4.963, 1.624], [6.445, 3.878, 2.37], [10.285, 7.601, 0.305], [6.263, 10.573, 2.278], [0.064, 5.112, 8.695], [8.236, 4.72, 4.288], [3.176, 5.549, 9.136], [1.705, 0.417, 7.962]], "O": [[10.338, 8.065, 7.027], [10.496, 8.623, 4.068], [7.927, 3.865, 0.737], [8.206, 2.389, 9.238], [6.394, 0.223, 4.249], [9.626, 4.591, 7.176], [7.266, 5.637, 2.889], [7.262, 7.152, 7.911], [10.497, 0.356, 9.271], [0.952, 0.346, 6.028], [9.644, 6.348, 9.674], [1.317, 8.411, 10.306], [5.073, 9.478, 9.945], [7.175, 7.051, 0.56], [7.56, 2.962, 3.692], [5.547, 1.487, 9.463], [2.271, 3.08, 1.274], [2.019, 7.137, 5.114], [2.589, 5.666, 0.261], [4.291, 5.115, 6.646], [7.773, 10.115, 8.594], [4.726, 4.251, 3.418], [4.629, 6.867, 1.56], [6.735, 8.8, 2.922], [1.626, 6.093, 8.132], [4.397, 0.337, 1.739], [9.934, 1.818, 1.198], [5.208, 3.408, 0.91], [2.194, 5.356, 2.986], [2.855, 2.007, 3.713], [5.417, 9.642, 7.033], [9.857, 5.689, 4.722], [4.514, 6.977, 8.919], [3.125, 3.626, 8.983], [2.295, 9.212, 7.672], [1.962, 3.974, 5.884], [9.332, 0.275, 3.624], [7.361, 0.384, 0.747], [7.652, 8.495, 5.68], [7.213, 5.156, 5.907], [5.128, 7.11, 4.29], [10.363, 6.107, 1.678], [8.707, 1.701, 6.4], [9.824, 9.27, 1.147], [2.336, 0.938, 9.868], [10.552, 2.796, 4.002], [2.175, 8.196, 2.47], [1.3, 0.152, 2.041], [0.329, 3.688, 10.058], [3.364, 9.784, 4.613], [3.312, 1.361, 7.068], [6.024, 2.516, 6.646], [6.629, 4.588, 8.944]], "Zn": [[9.221, 0.17, 0.235], [8.993, 2.091, 2.832], [0.964, 7.904, 8.458], [2.586, 7.487, 0.765], [5.169, 1.019, 7.479], [5.433, 7.553, 10.534], [1.118, 4.84, 1.212], [1.132, 2.064, 2.619], [2.812, 0.887, 5.27], [2.419, 5.832, 6.416], [3.339, 7.081, 3.594], [2.972, 10.005, 2.715], [4.06, 0.459, 10.509], [5.708, 5.899, 7.697], [4.044, 8.748, 8.236], [6.951, 1.778, 5.145], [4.006, 2.229, 2.124], [10.176, 1.255, 5.213], [2.865, 3.915, 4.17], [1.063, 10.302, 0.035], [7.771, 6.203, 9.558], [8.485, 5.709, 1.325], [0.075, 4.081, 5.559], [3.496, 3.301, 7.11], [8.149, 9.549, 4.179], [9.103, 0.844, 8.079], [5.42, 5.224, 4.998]]}}, "structure_relaxed_by_dft": {"cubic_cell_side_angstrom": 10.652, "positions_angstrom": {"Ga": [[6.553, 10.597, 9.86], [9.347, 2.975, 10.544], [7.126, 8.887, 7.378], [6.215, 7.097, 2.512], [6.399, 3.128, 10.116], [10.535, 9.812, 2.686], [2.068, 2.781, 10.104]], "In": [[1.187, 8.924, 5.752], [0.565, 6.694, 3.521], [5.366, 9.125, 4.892], [8.875, 6.651, 6.401], [7.732, 3.519, 7.32]], "Mg": [[3.815, 4.93, 1.615], [6.423, 3.869, 2.351], [10.272, 7.58, 0.301], [6.269, 10.564, 2.293], [0.067, 5.096, 8.666], [8.238, 4.676, 4.267], [3.162, 5.549, 9.11], [1.688, 0.422, 7.943]], "O": [[10.296, 8.058, 6.996], [10.432, 8.592, 4.057], [7.904, 3.851, 0.744], [8.187, 2.381, 9.205], [6.343, 0.219, 4.252], [9.596, 4.569, 7.167], [7.247, 5.608, 2.894], [7.25, 7.117, 7.888], [10.487, 0.376, 9.231], [0.927, 0.354, 6.013], [9.624, 6.325, 9.654], [1.321, 8.394, 10.275], [5.057, 9.452, 9.934], [7.149, 7.023, 0.561], [7.51, 2.939, 3.674], [5.532, 1.48, 9.439], [2.285, 3.087, 1.282], [2.011, 7.12, 5.097], [2.57, 5.657, 0.255], [4.288, 5.114, 6.597], [7.778, 10.074, 8.597], [4.701, 4.212, 3.397], [4.604, 6.839, 1.564], [6.75, 8.783, 2.899], [1.616, 6.079, 8.103], [4.403, 0.339, 1.756], [9.933, 1.82, 1.195], [5.183, 3.401, 0.904], [2.186, 5.343, 2.976], [2.817, 1.997, 3.712], [5.408, 9.615, 7.028], [9.834, 5.674, 4.715], [4.504, 6.958, 8.89], [3.167, 3.63, 8.959], [2.278, 9.194, 7.648], [1.959, 3.944, 5.889], [9.297, 0.272, 3.596], [7.355, 0.419, 0.762], [7.622, 8.455, 5.659], [7.206, 5.123, 5.879], [5.124, 7.096, 4.279], [10.327, 6.101, 1.678], [8.657, 1.706, 6.374], [9.788, 9.243, 1.121], [2.339, 0.939, 9.84], [10.487, 2.816, 3.973], [2.149, 8.181, 2.466], [1.306, 0.156, 2.032], [0.348, 3.686, 10.03], [3.337, 9.736, 4.632], [3.295, 1.352, 7.063], [5.967, 2.524, 6.649], [6.609, 4.58, 8.914]], "Zn": [[9.205, 0.176, 0.205], [8.93, 2.068, 2.803], [0.945, 7.886, 8.433], [2.599, 7.479, 0.762], [5.146, 0.99, 7.465], [5.406, 7.536, 10.511], [1.091, 4.828, 1.182], [1.108, 2.071, 2.594], [2.796, 0.889, 5.266], [2.418, 5.814, 6.393], [3.336, 7.067, 3.575], [2.973, 9.987, 2.725], [4.056, 0.475, 10.5], [5.692, 5.886, 7.664], [4.019, 8.729, 8.217], [6.891, 1.771, 5.14], [4.01, 2.231, 2.163], [10.131, 1.258, 5.179], [2.837, 3.906, 4.167], [1.081, 10.282, 0.04], [7.749, 6.173, 9.532], [8.464, 5.696, 1.326], [0.078, 4.061, 5.56], [3.544, 3.288, 7.085], [8.183, 9.458, 4.151], [9.082, 0.841, 8.039], [5.423, 5.199, 4.962]]}}, "run_times": ["r²SCAN response to a field in our DFT code, 4 runs (98 to 100 atoms): 25 to 36 s each on one H100."]}